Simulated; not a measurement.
{"formula": "Pd(NO3)2·2H2O", "space_group": "P2_1/c", "property": "Bader charges", "method": {"name": "r²SCAN+rVV10, with Bader's analysis of the density", "program": "our DFT code", "known_error": "In our tests on over 100 crystals, our DFT code's and VASP's mean charges of an element differed by 0.01 e in the median, and by about 0.3 e at most, in perchlorates, where our DFT code's match a calculation with all the electrons."}, "notes": ["Sites are numbered by element in the order of the structure's list, and are given only where an element's atoms differ by 0.05 e or more.", "A Bader charge is not an oxidation state: in a salt it's usually smaller, and in an alloy it also counts how the atoms share the space.", "Our own script averages the atoms' charges, and gives any maximum of the density on a bond between two like atoms of a non-metal or metalloid to those atoms.", "The remaining notes are on the crystal's structure and ground state.", "In a crystal of molecules, the gap in r²SCAN+rVV10 was typically 35 to 45% narrower than by G₀W₀ in our tests."], "values": {"mean_charges_e": {"Pd": 1.04, "N": 0.9, "H": 0.65, "O": -0.68}, "charges_of_unlike_sites_e": {"O1": -0.48, "O2": -0.58, "O3": -1.14, "O4": -0.52}, "mean_basin_volumes_Å3": {"Pd": 16.4, "N": 5.1, "H": 1.6, "O": 14.1}}, "structure": {"cell": {"a": 5.542, "b": 5.258, "c": 10.093, "beta": 97.02}, "sites": [["Pd", "2a", 0, 0, 0], ["N", "4e", 0.2388, 0.2288, 0.7231], ["H", "4e", 0.2614, 0.5994, 0.0415], ["H", "4e", 0.4236, 0.6672, 0.5942], ["O", "4e", 0.157, 0.0973, 0.283], ["O", "4e", 0.1898, 0.214, 0.5917], ["O", "4e", 0.3016, 0.7241, 0.5208], ["O", "4e", 0.3694, 0.0572, 0.7748]], "relaxed_in": "r²SCAN+rVV10", "starting_structure": "a calculated one from the Materials Project"}, "ground_state": {"method": "r²SCAN+rVV10", "program": "our DFT code", "energy_above_hull_meV_per_atom": 5, "magnetic_order": "none"}, "run_times": {"this_property": ["Our DFT code, r²SCAN+rVV10 single point with Bader charges (30 atoms, 144 k-points): 8 s on 16 vCPUs (AMD EPYC)."]}}